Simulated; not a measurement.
{"formula": "Sr2RuH6", "space_group": "Fm-3m", "property": "Bader charges", "method": {"name": "r²SCAN, with Bader's analysis of the density", "program": "our DFT code", "known_error": "In our tests on over 100 crystals, our DFT code's and VASP's mean charges of an element differed by 0.01 e in the median, and by about 0.3 e at most, in perchlorates, where our DFT code's match a calculation with all the electrons."}, "notes": ["A Bader charge is not an oxidation state: in a salt it's usually smaller, and in an alloy it also counts how the atoms share the space.", "Our own script averages the atoms' charges, and gives any maximum of the density on a bond between two like atoms of a non-metal or metalloid to those atoms.", "The remaining notes are on the crystal's structure and ground state.", "The gap in r²SCAN is typically 20 to 30% too narrow, by our tests."], "values": {"mean_charges_e": {"Sr": 1.51, "Ru": 0.05, "H": -0.51}, "mean_basin_volumes_Å3": {"Sr": 18.3, "Ru": 17.2, "H": 9.3}}, "structure": {"cell": {"a": 7.591}, "sites": [["Sr", "8c", 0.25, 0.25, 0.25], ["Ru", "4a", 0, 0, 0], ["H", "24e", 0.2261, 0, 0]], "relaxed_in": "r²SCAN", "starting_structure": "a measured one from the Crystallography Open Database"}, "ground_state": {"method": "r²SCAN", "program": "our DFT code", "energy_above_hull_meV_per_atom": 0, "magnetic_order": "none"}, "run_times": {"this_property": ["Our DFT code, r²SCAN single point with Bader charges (9 atoms, 7×7×7 k-mesh): 5 s on 4 vCPUs (AMD EPYC)."]}}